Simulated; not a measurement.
{"formula": "Gd6Zn23", "space_group": "Fm-3m", "property": "electric field gradients and quadrupole couplings", "method": {"name": "r²SCAN", "program": "dft", "known_error": "In our tests on 74 crystals, none a known magnet or with a U, 83 quadrupole couplings lay typically 10% from the measured ones, but small ones can be far off, and in four salts with nearly degenerate d orbitals Fe's Mössbauer splittings were mostly 1.6 to 3 times too large."}, "notes": ["The gradients are for atoms at rest. Vzz is the tensor's principal value of largest size. A coupling is the size of eQVzz/h, for the isotope's tabulated quadrupole moment Q (Stone, IAEA, INDC(NDS)-0833, 2021). A site's number counts its element's sites in the structure's order.", "Spin–orbit coupling is left out, which can move the gradients at and beside Gd. In our tests it moved some heavy elements' by next to nothing, and Bi's in Bi₂Se₃ by over half.", "The gradient at Gd is less sure than the known error says: in our tests on three metals, Gd's was 0.4 to 1.6 times the measured one.", "The remaining notes are on the crystal's structure and ground state.", "r²SCAN can choose the wrong magnetic order in a metal."], "caution": "Some of these results are doubtful; see the notes after them.", "values": {"sites": {"Gd": {"Vzz_1e21_V_per_m2": 16.1, "asymmetry": 0.03, "isotope": "155Gd", "quadrupole_coupling_size_MHz": 496, "highest_NQR_line_MHz": 248}, "Zn1": {"Vzz_1e21_V_per_m2": -0.16, "asymmetry": 0.0, "Vzz_axis": "along ⟨111⟩ (towards a neighbouring Zn)", "isotope": "67Zn", "quadrupole_coupling_size_MHz": 0.476, "highest_NQR_line_MHz": 0.143}, "Zn2": {"Vzz_1e21_V_per_m2": -2.45, "asymmetry": 0.94, "Vzz_axis": "along ⟨110⟩", "isotope": "67Zn", "quadrupole_coupling_size_MHz": 7.22, "highest_NQR_line_MHz": 1.93}, "Zn3": {"Vzz_1e21_V_per_m2": -1.07, "asymmetry": 0.0, "Vzz_axis": "along ⟨111⟩ (towards a neighbouring Zn)", "isotope": "67Zn", "quadrupole_coupling_size_MHz": 3.16, "highest_NQR_line_MHz": 0.949}, "Zn4": {"Vzz_1e21_V_per_m2": -1.47, "asymmetry": 0.02, "Vzz_axis": "along ⟨111⟩", "isotope": "67Zn", "quadrupole_coupling_size_MHz": 4.35, "highest_NQR_line_MHz": 1.3}}}, "structure": {"cell": {"a": 12.625}, "sites": [["Gd", "24e", 0.2912, 0, 0], ["Zn", "4a", 0, 0, 0], ["Zn", "24d", 0, 0.25, 0.25], ["Zn", "32f", 0.1239, 0.1239, 0.1239], ["Zn", "32f", 0.3269, 0.3269, 0.3269]], "relaxed_in": "r²SCAN", "starting_structure": "a calculated one from the Materials Project"}, "ground_state": {"method": "r²SCAN", "program": "dft", "energy_above_hull_meV_per_atom": 20, "magnetic_order": "antiferromagnetic"}, "notes_on_the_results": {"notes": ["At Zn1, a coarser mesh of k-points changes the gradient by 13%.", "At Zn2, a coarser mesh of k-points changes the gradient by 6%.", "The structure's symmetry would allow no gradient at Zn1, but the magnetic order, or a distortion too slight to be shown, breaks that symmetry.", "At Gd, a coarser mesh of k-points may change the gradient by up to a quarter, or by 0.04 × 10²¹ V/m² where it is small.", "The gradients are those of the magnetic state, whose order, uneven filling of the orbitals or slight distortion can give a site a gradient or an asymmetry that the structure's symmetry forbids. Where it makes a site's atoms differ, the largest is given. Vzz runs from −2.45 to +2.17 at Zn2, from −1.07 to −0.95 at Zn3 and from −1.47 to −1.37 at Zn4. An NQR line leaves out the hyperfine field of that order, which would split it.", "Where the asymmetry is near 1, Vzz's sign and axis say little.", "The remaining notes are on the crystal's structure and ground state.", "In its magnetic order, a distortion strains the crystal by up to 0.2% and shifts atoms by up to 0.02 Å, which is averaged out in the structure that is given."]}, "run_times": {"this_property": ["r²SCAN single point with electric field gradients, 2 runs (29 atoms, spin-polarised): 1.9 min (5×5×5 k-mesh) and 3.3 min (6×6×6 k-mesh) on 16 vCPUs (AMD EPYC)."]}}